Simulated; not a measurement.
{"material": "Sb(0001) on LaB₆(111) (calcium hexaboride structure)", "family": "metal films on borides", "design": {"metal": "Sb(0001)", "substrate": "LaB6(111)"}, "interface": "Sb(0001) on LaB₆(111) (calcium hexaboride structure)", "metal_structure": "α-arsenic", "model": "A clean film on a clean face, at 0 K. It is strained to a common cell with at least six of its atoms to a layer, and never to a smaller one or a multiple of that, even where the two lattices match, so it usually meets the face at many different sites. The work of adhesion is the work to part them, or twice the metal's surface energy if that is less. The contact angle follows from it by the Young–Dupré equation.", "method": "r²SCAN+rVV10 with PAW at 450 eV, in the DFT code. The learned potential PET-MAD searched for the face's reconstruction and the film's placing, and DFT relaxed the lowest that it found, with the ceramic's lower half held and the film's outer layers rigid. There is no dipole correction. Each material's crystal and surface energy, and an insulator's band edges, were calculated once beforehand, and aren't among this design's timed runs.", "check_against_measurements": {"summary": "The work of adhesion was compared with published wetting, mostly read at second hand (Samsonov 1973, Passerone 2006 and 2007, and others). Nearly all is of liquid drops, whose works were divided by 0.78, the median ratio of the liquids' measured tensions to the calculated surface energies. On 18 pairs, changes were 1.21 J/m² off, against 1.36 for predicting none. All 18 were calculated to wet fully, though 13 were measured at over 90°, perhaps on oxidised faces. Each value is then twice the metal's surface energy, whatever the substrate. With one disputed pair, Cu on TiB₂, the method is no better than predicting no change. The height is unchecked. Those pairs are all on TiB₂, ZrB₂ and HfB₂, so the other borides are unchecked, as are films of Sb, Bi and compounds.", "properties": {"work of adhesion": {"bar": "missed, with an error in a change of 1.21 J/m² where at most 0.45 was allowed, and 55% of signs right where 80% were needed", "least_change_taken_as_resolved": "1.3 J/m²"}}}, "work_of_adhesion_J_per_m2": 0.54, "work_to_part_J_per_m2": 0.54, "work_to_part_before_sides_relax_J_per_m2": 0.63, "work_to_part_by_PET_MAD_J_per_m2": 0.31, "given_back_as_sides_relax_J_per_m2": {"film": 0.03, "ceramic": 0.06}, "contact_angle_degrees": 37, "metal_surface_energy_J_per_m2": 0.3, "ceramic_surface_energy_mean_of_both_faces_J_per_m2": 1.83, "first_layer_above_highest_ceramic_atom_angstrom": 2.47, "first_layer_to_nearest_ceramic_atom": {"Sb–B": {"least_angstrom": 2.44, "mean_angstrom": 2.98, "film_atoms": 7, "film_atoms_near_the_least": 3, "near_means_within_angstrom": 0.35}, "Sb–La": {"least_angstrom": 3.35, "mean_angstrom": 3.79, "film_atoms": 7, "film_atoms_near_the_least": 3, "near_means_within_angstrom": 0.35}}, "in_the_top_angstrom_of_a_cell_of_the_bare_face": "6 B and 1 La", "area_angstrom2": 119.1, "film_principal_strains": [0.0243, 0.0243], "angle_as_laid_between_film_shortest_in_plane_bond_and_face_shortest_repeat_degrees": 19.1, "k_mesh": [3, 3, 1], "crystals": ["LaB₆ is indexed in Pm-3m, with a = 4.147 Å, as DFT relaxed it. It started from the Crystallography Open Database's entry 2104747, which PET-MAD relaxed first.", "Sb is indexed in R-3m, with a = 4.328 Å, c = 11.344 Å, as DFT relaxed it. It started from the Crystallography Open Database's entry 9009655, which PET-MAD relaxed first."], "structure_relaxed_by_PET_MAD": {"cell_angstrom": [[5.864, 10.158, 0.0], [-11.729, 0.0, 0.0], [0.0, 0.0, 30.559]], "elements": ["B", "B", "B", "B", "B", "B", "B", "B", "B", "B", "B", "B", "La", "La", "La", "La", "B", "B", "B", "B", "B", "B", "B", "B", "B", "B", "B", "B", "B", "B", "B", "B", "B", "B", "B", "B", "B", "B", "B", "B", "La", "La", "La", "La", "B", "B", "B", "B", "B", "B", "B", "B", "B", "B", "B", "B", "B", "B", "B", "B", "B", "B", "B", "B", "B", "B", "B", "B", "La", "La", "La", "La", "B", "B", "B", "B", "B", "B", "B", "B", "B", "B", "B", "B", "B", "B", "B", "B", "B", "B", "B", "B", "B", "B", "B", "B", "La", "La", "La", "La", "B", "B", "B", "B", "B", "B", "B", "B", "B", "B", "B", "B", "Sb", "Sb", "Sb", "Sb", "Sb", "Sb", "Sb", "Sb", "Sb", "Sb", "Sb", "Sb", "Sb", "Sb", "Sb", "Sb", "Sb", "Sb", "Sb", "Sb", "Sb", "Sb", "Sb", "Sb", "Sb", "Sb", "Sb", "Sb", "Sb", "Sb", "Sb", "Sb", "Sb", "Sb", "Sb", "Sb", "Sb", "Sb", "Sb", "Sb", "Sb", "Sb"], "positions_angstrom": [[-2.124, 4.613, 5.5], [0.809, 9.692, 5.5], [-7.988, 4.613, 5.5], [-5.056, 9.692, 5.5], [0.0, 0.933, 5.501], [2.933, 6.012, 5.501], [-5.864, 0.933, 5.501], [-2.932, 6.012, 5.501], [2.125, 4.612, 5.502], [5.057, 9.691, 5.502], [-3.74, 4.612, 5.502], [-0.808, 9.691, 5.502], [-2.932, 1.693, 5.956], [-0.0, 6.772, 5.956], [-8.797, 1.693, 5.956], [-5.865, 6.772, 5.956], [-0.872, 3.889, 6.272], [2.061, 8.968, 6.272], [-6.736, 3.889, 6.272], [-3.804, 8.968, 6.272], [-0.0, 2.379, 6.272], [2.932, 7.458, 6.272], [-5.865, 2.379, 6.272], [-2.932, 7.458, 6.272], [0.872, 3.889, 6.273], [3.804, 8.968, 6.273], [-4.992, 3.889, 6.273], [-2.06, 8.968, 6.273], [0.881, 2.876, 7.732], [3.814, 7.955, 7.732], [-4.983, 2.876, 7.732], [-2.051, 7.955, 7.732], [-0.0, 4.404, 7.731], [2.932, 9.483, 7.731], [-5.865, 4.404, 7.731], [-2.933, 9.483, 7.731], [-0.882, 2.877, 7.731], [2.05, 7.955, 7.731], [-6.747, 2.877, 7.731], [-3.815, 7.955, 7.731], [0.002, 10.155, 8.316], [-2.93, 5.076, 8.316], [-5.863, 10.155, 8.316], [-8.795, 5.076, 8.316], [-3.812, 2.201, 8.723], [-0.88, 7.28, 8.723], [-9.677, 2.201, 8.723], [-6.744, 7.28, 8.723], [-2.932, 0.677, 8.723], [-0.0, 5.756, 8.723], [-8.797, 0.677, 8.723], [-5.864, 5.756, 8.723], [-2.052, 2.201, 8.723], [0.88, 7.28, 8.723], [-7.917, 2.201, 8.723], [-4.984, 7.28, 8.723], [-2.049, 1.195, 10.172], [0.869, 6.257, 10.184], [-7.908, 1.181, 10.176], [-4.991, 6.273, 10.185], [-2.934, 2.72, 10.177], [0.01, 7.783, 10.183], [-8.802, 2.699, 10.185], [-5.875, 7.786, 10.172], [-3.799, 1.184, 10.185], [-0.879, 6.274, 10.184], [-9.668, 1.175, 10.171], [-6.751, 6.255, 10.177], [0.009, 3.376, 10.626], [2.938, 8.46, 10.627], [-5.856, 3.377, 10.585], [-2.928, 8.457, 10.622], [-0.869, 0.507, 11.147], [2.035, 5.568, 11.181], [-6.711, 0.494, 11.157], [-3.8, 5.616, 11.185], [-2.935, 4.099, 11.158], [0.027, 9.136, 11.18], [-8.826, 4.058, 11.185], [-5.87, 9.151, 11.148], [-4.964, 0.485, 11.185], [-2.059, 5.613, 11.182], [-10.855, 0.499, 11.147], [-7.944, 5.566, 11.159], [-2.056, 4.584, 12.631], [0.871, 9.644, 12.672], [-7.945, 4.581, 12.638], [-5.003, 9.641, 12.615], [0.017, 1.002, 12.615], [2.923, 6.082, 12.63], [-5.86, 0.984, 12.638], [-2.922, 6.09, 12.673], [2.052, 4.58, 12.672], [4.988, 9.67, 12.615], [-3.788, 4.591, 12.636], [-0.865, 9.646, 12.627], [-2.919, 1.706, 13.014], [-0.001, 6.766, 13.037], [-8.796, 1.672, 13.01], [-5.885, 6.776, 13.015], [-0.818, 3.811, 13.33], [2.082, 8.937, 13.6], [-6.669, 3.851, 13.343], [-3.741, 8.926, 13.369], [0.005, 2.451, 13.372], [2.972, 7.54, 13.329], [-5.864, 2.456, 13.343], [-2.919, 7.49, 13.606], [0.838, 3.881, 13.602], [3.74, 8.931, 13.374], [-5.058, 3.849, 13.343], [-2.15, 8.956, 13.326], [-2.574, 7.178, 15.954], [-1.71, 11.62, 16.145], [-5.873, 10.16, 16.005], [-10.104, 8.802, 15.951], [-0.812, 15.983, 16.14], [-4.928, 14.505, 15.952], [2.512, 13.036, 16.141], [-5.084, 7.794, 17.55], [-4.21, 12.017, 17.559], [-8.312, 10.67, 17.552], [-0.929, 9.152, 17.424], [-3.343, 16.547, 17.415], [4.268, 14.94, 17.419], [-0.001, 13.546, 17.558], [-0.005, 6.78, 19.767], [0.833, 11.133, 19.767], [-3.356, 9.682, 19.767], [-7.545, 8.231, 19.767], [1.67, 15.487, 19.767], [-2.518, 14.036, 19.767], [-6.707, 12.584, 19.767], [-2.518, 7.264, 21.277], [-1.681, 11.617, 21.277], [-5.87, 10.166, 21.277], [-10.058, 8.715, 21.277], [-0.843, 15.97, 21.277], [-5.032, 14.519, 21.277], [2.508, 13.068, 21.277], [-5.032, 7.748, 23.548], [-4.194, 12.101, 23.548], [-8.383, 10.65, 23.548], [-0.843, 9.199, 23.548], [-3.356, 16.454, 23.548], [4.184, 15.003, 23.548], [-0.005, 13.552, 23.548], [-0.005, 6.78, 25.059], [0.833, 11.133, 25.059], [-3.356, 9.682, 25.059], [-7.545, 8.231, 25.059], [1.67, 15.487, 25.059], [-2.518, 14.036, 25.059], [-6.707, 12.584, 25.059]]}, "structure_relaxed_by_DFT": {"cell_angstrom": [[5.864, 10.158, 0.0], [-11.729, 0.0, 0.0], [0.0, 0.0, 30.559]], "elements": ["B", "B", "B", "B", "B", "B", "B", "B", "B", "B", "B", "B", "La", "La", "La", "La", "B", "B", "B", "B", "B", "B", "B", "B", "B", "B", "B", "B", "B", "B", "B", "B", "B", "B", "B", "B", "B", "B", "B", "B", "La", "La", "La", "La", "B", "B", "B", "B", "B", "B", "B", "B", "B", "B", "B", "B", "B", "B", "B", "B", "B", "B", "B", "B", "B", "B", "B", "B", "La", "La", "La", "La", "B", "B", "B", "B", "B", "B", "B", "B", "B", "B", "B", "B", "B", "B", "B", "B", "B", "B", "B", "B", "B", "B", "B", "B", "La", "La", "La", "La", "B", "B", "B", "B", "B", "B", "B", "B", "B", "B", "B", "B", "Sb", "Sb", "Sb", "Sb", "Sb", "Sb", "Sb", "Sb", "Sb", "Sb", "Sb", "Sb", "Sb", "Sb", "Sb", "Sb", "Sb", "Sb", "Sb", "Sb", "Sb", "Sb", "Sb", "Sb", "Sb", "Sb", "Sb", "Sb", "Sb", "Sb", "Sb", "Sb", "Sb", "Sb", "Sb", "Sb", "Sb", "Sb", "Sb", "Sb", "Sb", "Sb"], "positions_angstrom": [[-2.124, 4.613, 5.5], [0.809, 9.692, 5.5], [-7.988, 4.613, 5.5], [-5.056, 9.692, 5.5], [0.0, 0.933, 5.501], [2.933, 6.012, 5.501], [-5.864, 0.933, 5.501], [-2.932, 6.012, 5.501], [2.125, 4.612, 5.502], [5.057, 9.691, 5.502], [-3.74, 4.612, 5.502], [-0.808, 9.691, 5.502], [-2.932, 1.693, 5.956], [-0.0, 6.772, 5.956], [-8.797, 1.693, 5.956], [-5.865, 6.772, 5.956], [-0.872, 3.889, 6.272], [2.061, 8.968, 6.272], [-6.736, 3.889, 6.272], [-3.804, 8.968, 6.272], [-0.0, 2.379, 6.272], [2.932, 7.458, 6.272], [-5.865, 2.379, 6.272], [-2.932, 7.458, 6.272], [0.872, 3.889, 6.273], [3.804, 8.968, 6.273], [-4.992, 3.889, 6.273], [-2.06, 8.968, 6.273], [0.881, 2.876, 7.732], [3.814, 7.955, 7.732], [-4.983, 2.876, 7.732], [-2.051, 7.955, 7.732], [-0.0, 4.404, 7.731], [2.932, 9.483, 7.731], [-5.865, 4.404, 7.731], [-2.933, 9.483, 7.731], [-0.882, 2.877, 7.731], [2.05, 7.955, 7.731], [-6.747, 2.877, 7.731], [-3.815, 7.955, 7.731], [0.002, 10.155, 8.316], [-2.93, 5.076, 8.316], [-5.863, 10.155, 8.316], [-8.795, 5.076, 8.316], [-3.812, 2.201, 8.723], [-0.88, 7.28, 8.723], [-9.677, 2.201, 8.723], [-6.744, 7.28, 8.723], [-2.932, 0.677, 8.723], [0.0, 5.756, 8.723], [-8.797, 0.677, 8.723], [-5.864, 5.756, 8.723], [-2.052, 2.201, 8.723], [0.88, 7.28, 8.723], [-7.917, 2.201, 8.723], [-4.984, 7.28, 8.723], [-2.048, 1.189, 10.162], [0.877, 6.257, 10.169], [-7.907, 1.179, 10.168], [-4.986, 6.266, 10.171], [-2.932, 2.719, 10.168], [0.005, 7.787, 10.169], [-8.8, 2.705, 10.171], [-5.872, 7.788, 10.162], [-3.808, 1.182, 10.171], [-0.884, 6.266, 10.169], [-9.674, 1.177, 10.162], [-6.754, 6.256, 10.168], [0.003, 3.376, 10.587], [2.936, 8.462, 10.587], [-5.862, 3.38, 10.569], [-2.939, 8.462, 10.581], [-0.881, 0.504, 11.138], [2.036, 5.58, 11.164], [-6.726, 0.498, 11.151], [-3.813, 5.609, 11.169], [-2.936, 4.081, 11.152], [0.012, 9.128, 11.163], [-8.818, 4.048, 11.169], [-5.864, 9.14, 11.138], [-4.964, 0.494, 11.168], [-2.049, 5.601, 11.164], [-10.851, 0.507, 11.138], [-7.933, 5.572, 11.152], [-2.061, 4.581, 12.611], [0.887, 9.637, 12.628], [-7.94, 4.571, 12.618], [-4.996, 9.642, 12.591], [0.009, 1.007, 12.592], [2.924, 6.079, 12.612], [-5.857, 0.993, 12.618], [-2.928, 6.105, 12.629], [2.038, 4.566, 12.628], [4.984, 9.66, 12.592], [-3.799, 4.587, 12.619], [-0.866, 9.647, 12.609], [-2.926, 1.731, 12.984], [0.0, 6.769, 12.962], [-8.766, 1.666, 12.983], [-5.904, 6.756, 12.984], [-0.853, 3.804, 13.39], [2.106, 8.928, 13.535], [-6.674, 3.853, 13.368], [-3.748, 8.97, 13.417], [-0.034, 2.423, 13.42], [2.993, 7.514, 13.391], [-5.867, 2.448, 13.369], [-2.923, 7.515, 13.537], [0.815, 3.865, 13.534], [3.78, 8.914, 13.419], [-5.054, 3.85, 13.37], [-2.142, 8.989, 13.387], [-2.618, 7.188, 15.936], [-1.674, 11.622, 16.099], [-5.865, 10.157, 15.953], [-10.064, 8.831, 15.935], [-0.833, 15.958, 16.1], [-4.917, 14.458, 15.935], [2.502, 13.061, 16.098], [-5.085, 7.784, 17.518], [-4.199, 12.024, 17.516], [-8.314, 10.672, 17.516], [-0.952, 9.148, 17.413], [-3.336, 16.567, 17.415], [4.283, 14.923, 17.413], [-0.001, 13.546, 17.564], [-0.002, 6.777, 19.688], [0.836, 11.13, 19.688], [-3.353, 9.679, 19.688], [-7.542, 8.228, 19.688], [1.674, 15.483, 19.688], [-2.515, 14.032, 19.688], [-6.704, 12.581, 19.688], [-2.515, 7.26, 21.198], [-1.677, 11.614, 21.198], [-5.866, 10.162, 21.198], [-10.055, 8.711, 21.198], [-0.84, 15.967, 21.198], [-5.028, 14.516, 21.198], [2.512, 13.065, 21.198], [-5.028, 7.744, 23.47], [-4.191, 12.097, 23.47], [-8.38, 10.646, 23.47], [-0.84, 9.195, 23.47], [-3.353, 16.45, 23.47], [4.187, 14.999, 23.47], [-0.002, 13.548, 23.47], [-0.002, 6.777, 24.98], [0.836, 11.13, 24.98], [-3.353, 9.679, 24.98], [-7.542, 8.228, 24.98], [1.674, 15.483, 24.98], [-2.515, 14.032, 24.98], [-6.704, 12.581, 24.98]]}, "run_times": ["search of a film's placings with PET-MAD (154 atoms): 169 s on 16 vCPUs (AMD EPYC).", "r²SCAN+rVV10 relaxation of a slab, 5 runs (42 to 154 atoms): 73 to 448 s each on 16 vCPUs (AMD EPYC)."]}